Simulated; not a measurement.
{"formula": "NaLi3Mg4F12", "space_group": "Im-3", "property": "band gap", "method": {"name": "HSE06, without phonons or spin–orbit coupling, but for the values that name the coupling", "program": "dft"}, "values": {"band_gap_eV": 9.64, "gap_type": "indirect", "valence_top_at": "H", "conduction_bottom_at": "Γ", "least_direct_gap_eV": 9.72, "least_direct_gap_at": "Γ", "band_gap_with_spin_orbit_eV": 9.63}, "structure": {"cell": {"a": 7.431}, "sites": [["Na", "2a", 0, 0, 0], ["Li", "6b", 0, 0.5, 0.5], ["Mg", "8c", 0.25, 0.25, 0.25], ["F", "24g", 0, 0.1798, 0.3062]], "relaxed_in": "r²SCAN", "starting_structure": "a calculated one from the Alexandria database"}, "ground_state": {"method": "r²SCAN", "program": "dft", "energy_above_hull_meV_per_atom": 32, "band_gap_eV": 8.28, "magnetic_order": "none"}, "notes_on_the_results": {"notes": ["The gap with spin–orbit coupling is HSE06's, less the 0.01 eV that the coupling takes from the gap in r²SCAN on this structure."], "on_the_method": {"known_error": "In our tests on 19 halides to which it gave over 6 eV, HSE06 was 2 eV narrower than the measured gap on average."}}, "run_times": {"this_property": ["HSE06 single point with band energies (20 atoms, 3×3×3 k-mesh, bands at 3 k-points): 13 s on 16 vCPUs (Intel Xeon).", "r²SCAN+SOC single point with band energies (20 atoms, 4×4×4 k-mesh, with a search for the band edges over many further k-points): 5 s on 16 vCPUs (AMD EPYC).", "Together these used 4.8 vCPU-minutes.", "Of these, the runs added for a study of the band edges with spin–orbit coupling (methods run: r²SCAN+SOC) used 80 vCPU-seconds.", "A calculation may also rest on runs that weren't added for it."]}}